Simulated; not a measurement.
{"formula": "Pd2Tl", "space_group": "Pnma", "property": "optical response and colour of a metal", "method": {"name": "r²SCAN", "program": "dft", "known_error": "In our tests on 21 metals, its reflectance near 633 nm missed the measured one by 4 percentage points in the median, but by 19 to 28 in copper, TiN and AuAl₂, and in an earlier test by 38 in VN."}, "notes": ["The spectrum is that of independent particles, without local fields or spin–orbit coupling. The free electrons' damping isn't calculated, but taken as 0.1 eV. The transitions between bands are smeared by 0.1 eV, and their lifetimes, which would smooth peaks and dips, are left out.", "A reflectance is a flat surface's at normal incidence, and the colour is that of its mirror reflection in daylight. They and ε are means over polarisations. The film is free-standing and has that mean ε, and the sunlight is AM1.5G. The sphere is far smaller than the wavelength, and a value for a range is a mean over photon energy.", "The lowest plasmon is taken as the first energy at which ε₁ rises through zero with an ε₂ under 2, or under 5 if that zero is sharp."], "values": {"unscreened_plasma_energy_of_free_electrons_eV": 4.78, "least_unscreened_plasma_energy_over_polarisations_eV": 2.95, "polarisation_of_plasmon_and_onset": "along c", "lowest_plasmon_eV": null, "interband_onset_eV": null, "reflectance_percent": {"450 nm": 53, "550 nm": 57, "633 nm": 62, "650 nm": 63}, "permittivity_at_633_nm": {"ε1": -8.0, "ε2": 17}, "interband_ε2": {"0.5 eV": 42, "0.75 eV": 34, "1 eV": 43, "1.25 eV": 39, "1.5 eV": 27, "2 eV": 16, "3 eV": 9.7, "5 eV": 6.7}, "plasmonic_quality_−ε1/ε2_at_633_nm": 0.48, "colour_CIELAB": {"L*": 81, "a*": 1, "b*": 5, "C*": 5}, "sunlight_absorbed_by_an_opaque_piece_percent": 36, "daylight_through_a_10_nm_film_percent": 28, "width_of_hyperbolic_range_eV": 0.0, "absorption_of_a_small_sphere_in_water_um2_per_um3": {"400 to 700 nm": 21, "700 to 1350 nm": 4.3}, "mean_interband_ε2_from_800_to_2500_nm": 37}, "structure": {"cell": {"a": 5.825, "b": 4.226, "c": 8.464}, "sites": [["Pd", "4c", 0.0807, 0.25, 0.2325], ["Pd", "4c", 0.1481, 0.25, 0.5735], ["Tl", "4c", 0.1738, 0.25, 0.8994]], "relaxed_in": "r²SCAN", "starting_structure": "a calculated one from the Materials Project"}, "ground_state": {"method": "r²SCAN", "program": "dft", "energy_above_hull_meV_per_atom": 21, "magnetic_order": "none"}, "notes_on_the_results": {"notes": ["The free electrons' plasma energy is 4.78 eV (2.9 along a, 4.7 along b and 6.2 along c). The plasmon is given for light polarised along c, where the crystal conducts best. That polarisation's ε₁ first rises through zero at 4.43 eV, but with an ε₂ of 6.9 that is too damped to count as a plasmon. That polarisation has no plasmon up to 24 eV.", "Up to 8 eV, the mean ε₂ of the transitions between bands has a local peak of 45 at 1.1 eV. For light polarised along c, the ε₂ of the transitions between bands is already over 1 at 0.3 eV, the lowest energy that is looked at, so no onset is given.", "At 633 nm, depending on the polarisation, it reflects 61% along a, 62% along b and 63% along c, a contrast of 3 points by the unrounded values.", "The absorption of a small sphere of it in water has no strong, clear peak between 0.5 and 5 eV, but rises to 68 μm² per μm³ by 5 eV. The sphere's plasmon needs ε₁ near −3.5 and a small ε₂.", "From 0.46 eV to 1.11 eV, ε₁ is negative for one polarisation and positive for another, and that is the widest of several such stretches. But to count as hyperbolic it has to be larger in size than ε₂ in both, and no such range is 0.05 eV wide. Within that stretch it comes nearest at 0.84 eV, where ε is 17 + 54i along a, −4.7 + 37i along b and −32 + 26i along c."]}, "run_times": {"this_property": ["r²SCAN single point with independent-particle optics (12 atoms, 288 k-points, 102 empty bands): 36 min on 16 vCPUs (AMD EPYC)."]}}